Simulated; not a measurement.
{"formula": "InVO4", "space_group": "Cmcm", "property": "orbital make-up of the electronic states", "method": {"name": "r²SCAN, with Löwdin's projections of the states", "program": "our DFT code", "known_error": "In our tests on 61 crystals, our DFT code and VASP agreed within 0.05 eV on a centre and 1 point on a share nine times in ten, but another choice of orbitals often changes a share by 10 to 60% of itself, and typically moves a centre by 0.1 eV, or by 0.3 for an early metal's d and 0.7 for a metal's p."}, "notes": ["Our DFT code projects the states on free atoms' orbitals, made orthogonal by Löwdin's method, and our own script averages over energy, so counts and shares are approximate.", "A shell's centre is the mean energy of the middle 80% of its filled states, over all its element's atoms, and its marks are the means around their 10% and 90% points. Its count includes its share of the bonds, so a formally empty shell has one too.", "What a shell has below the lowest energy that is counted, as in the 2s bands of N, O and F, is left out, so its count can be short.", "Energies are from the valence-band top, and states are counted down to −12 eV, or −17 for In 5s. A shell may have gaps between its marks, so its centre is a mean and needn't be a level. Weight in a distant band can pull a mark far out, and the centre too.", "The shares of the highest filled and the lowest empty state are means over any states that are degenerate with them. Those within 0.3 eV can differ, since a flatter band nearby can outweigh that state.", "The rest of the states lies in shells that aren't named, such as most elements' outer s, or in no orbital, as between the atoms. Most metals' empty p shells aren't projected on, so their neighbours' counts and shares take in part of that weight.", "These states are calculated without spin–orbit coupling, which would split In 5p.", "The remaining notes are on the crystal's structure and ground state.", "In our tests on thirteen oxides of pentavalent V, the gap in r²SCAN was from 13% narrower than the measured one to 30% wider, and more often wider."], "values": {"filled_shells": {"In 5s": {"electrons_per_atom": 0.5, "centre_eV": -4.91, "lower_mark_eV": -5.2, "upper_mark_eV": -2.9}, "In 5p": {"electrons_per_atom": 0.6, "centre_eV": -3.25, "lower_mark_eV": -4.2, "upper_mark_eV": -1.3}, "V 3d": {"electrons_per_atom": 2.9, "centre_eV": -2.85, "lower_mark_eV": -4.4, "upper_mark_eV": -1.5}, "O 2p": {"electrons_per_atom": 4.8, "centre_eV": -1.95, "lower_mark_eV": -4.1, "upper_mark_eV": -0.4}}, "shares_within_0.3_eV_of_the_valence_band_top_percent": {"O 2p": 96, "V 3d": 1, "the rest": 2}, "shares_within_0.3_eV_of_the_conduction_band_bottom_percent": {"V 3d": 63, "O 2p": 17, "In 5s": 12, "In 5p": 2, "the rest": 6}, "shares_of_the_highest_filled_state_percent": {"O 2p": 96, "V 3d": 1, "the rest": 3}, "shares_of_the_lowest_empty_state_percent": {"V 3d": 58, "In 5s": 21, "O 2p": 11, "the rest": 10}}, "structure": {"cell": {"a": 5.745, "b": 8.523, "c": 6.645}, "sites": [["In", "4a", 0, 0, 0], ["V", "4c", 0, 0.3599, 0.25], ["O", "8f", 0, 0.248, 0.0458], ["O", "8g", 0.2431, 0.9752, 0.25]], "relaxed_in": "r²SCAN", "starting_structure": "a measured one from the Crystallography Open Database"}, "ground_state": {"method": "r²SCAN", "program": "our DFT code", "energy_above_hull_meV_per_atom": 0, "magnetic_order": "none"}, "run_times": {"this_property": ["Our DFT code, r²SCAN single point with density of states (12 atoms, 144 k-points, 1,296-point k-mesh for the density of states): 8 s on 16 vCPUs (AMD EPYC)."]}}